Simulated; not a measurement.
{"formula": "SrSb3Te6", "space_group": "P2_1/m", "property": "orbital make-up of the electronic states", "method": {"name": "r²SCAN+rVV10, with Löwdin's projections of the states", "program": "our DFT code", "known_error": "In our tests on 61 crystals, our DFT code and VASP agreed within 0.05 eV on a centre and 1 point on a share nine times in ten, but another choice of orbitals often changes a share by 10 to 60% of itself, and typically moves a centre by 0.1 eV, or by 0.3 for an early metal's d and 0.7 for a metal's p."}, "notes": ["Our DFT code projects the states on free atoms' orbitals, made orthogonal by Löwdin's method, and our own script averages over energy, so counts and shares are approximate.", "A shell's centre is the mean energy of the middle 80% of its filled states, over all its element's atoms, and its marks are the means around their 10% and 90% points. Its count includes its share of the bonds, so a formally empty shell has one too.", "Energies are from the Fermi level, and states are counted down to −17 eV. A shell may have gaps between its marks, so its centre is a mean and needn't be a level. Weight in a distant band can pull a mark far out, and the centre too.", "Densities of states are of both spins, and are converged to about 5%, except beside narrow peaks and in dips. Those at the Fermi level are averaged over about 0.1 eV, so beside a steep edge they take in its tail.", "The rest of the states lies in shells that aren't named, such as most elements' outer s, or in no orbital, as between the atoms. Most metals' empty p shells aren't projected on, so their neighbours' counts and shares take in part of that weight.", "The empty d shell of Sr is projected on for the shares, and not for the counts.", "The d shell of Sr is wide enough to take in part of the neighbours' states, so its weight at the Fermi level can be too high.", "These states are calculated without spin–orbit coupling, which would split Sb 5p and Te 5p."], "structure": {"cell": {"a": 13.21, "b": 4.239, "c": 13.295, "beta": 112.98}, "sites": [["Sr", "2e", 0.0441, 0.25, 0.2121], ["Sb", "2e", 0.1481, 0.25, 0.6158], ["Sb", "2e", 0.4573, 0.25, 0.3517], ["Sb", "2e", 0.7108, 0.25, 0.9415], ["Te", "2e", 0.1057, 0.25, 0.9875], ["Te", "2e", 0.3766, 0.25, 0.553], ["Te", "2e", 0.469, 0.25, 0.1327], ["Te", "2e", 0.7349, 0.25, 0.7384], ["Te", "2e", 0.7867, 0.25, 0.22], ["Te", "2e", 0.9215, 0.25, 0.5843]], "relaxed_in": "r²SCAN+rVV10", "starting_structure": "a calculated one from the Alexandria database"}, "values": {"filled_shells": {"Sb 5s": {"electrons_per_atom": 1.9, "centre_eV": -8.83, "lower_mark_eV": -12.2, "upper_mark_eV": -2.3}, "Sb 5p": {"electrons_per_atom": 2.7, "centre_eV": null, "lower_mark_eV": null, "upper_mark_eV": -1.7}, "Te 5s": {"electrons_per_atom": 1.9, "centre_eV": -10.74, "lower_mark_eV": -12.1, "upper_mark_eV": -7.0}, "Te 5p": {"electrons_per_atom": 4.4, "centre_eV": -2.18, "lower_mark_eV": -4.9, "upper_mark_eV": -0.5}}, "states_at_the_fermi_level_per_eV_per_atom": 0.36, "mean_states_per_eV_per_atom_in_ranges_from_the_fermi_level": {"−1.5 to 0 eV": 0.82, "−0.3 to 0 eV": 0.5, "0 to 0.3 eV": 0.29, "0 to 1.5 eV": 0.13}, "shares_at_the_fermi_level_percent": {"Te 5p": 76, "Sb 5s": 12, "Sb 5p": 5, "Sr 4d": 3, "Te 5s": 1, "the rest": 2}, "states_at_the_fermi_level_per_eV_per_atom_of_its_element": {"Sr 4d": 0.12, "Sb 5s": 0.15, "Sb 5p": 0.063, "Te 5s": 0.005, "Te 5p": 0.46}}, "ground_state": {"method": "r²SCAN+rVV10", "program": "our DFT code", "energy_above_hull_meV_per_atom": 65, "magnetic_order": "none"}, "notes_on_the_results": {"notes": ["Part of Sb 5p lies far down, among the s bands, which pull its lower mark down to −9.3 eV, and can pull its centre too, which comes out at −3.75 eV, so neither is given as a value.", "Within 1.5 eV of the Fermi level the density of states, per eV and atom and averaged over about 0.1 eV, is highest (1.15) at −1.00 eV. Unaveraged, it is under 0.002, as in a gap or a very light band, from about +0.48 to +1.08 eV."]}, "run_times": {"this_property": ["Our DFT code, r²SCAN+rVV10 single point with density of states, 2 runs (20 atoms, 81 k-points, 576-point k-mesh for the density of states): 4.4 to 5.4 min each on 16 vCPUs (Intel Xeon).", "Of these, the runs added for the analysis of the shells (methods run: r²SCAN+rVV10) used 70 vCPU-minutes.", "Of these, the runs added for the analysis of the Fermi level (methods run: r²SCAN+rVV10) used 86 vCPU-minutes.", "A calculation may also rest on runs that weren't added for it."]}}